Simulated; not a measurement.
{"formula": "SrSiO3", "space_group": "P-1", "property": "point defect", "of": {"defect": "P on Si's site", "site": ["Si", "2i", 0.2691, 0.7698, 0.9786]}, "method": {"name": "DD-RSH-CAM supercell at one k-point, with the atoms held where r²SCAN left them after a search in PBEsol, and corrected for its size", "program": "VASP 6.6.1, with our DFT code for the band gap and the permittivities, and pydefect 0.10.1 for the correction", "known_error": "Seventeen donors' levels were 0.19 eV from measured ones on average, but the six deeper than 0.1 eV were 0.4 off and the worst 1.7."}, "notes": ["VASP then ran DD-RSH-CAM on four of the defect's structures and on the perfect cell, with the atoms held. Those are the states that were stable in r²SCAN or might become so, and the hybrid hasn't tested any other charge. The valence-band top is the perfect cell's highest level, moved by r²SCAN's step from its k-point to the true top, and the gap of 8.6 eV is DD-RSH-CAM's by our DFT code. DD-RSH-CAM's share of exact exchange falls from 100% at short range to 37% at long range, which is the inverse of the crystal's electronic permittivity, and is half way between at 0.3 Å.", "Only the nearest neighbours are listed, so longer bonds may be left out.", "In our tests on nine oxides of Zn, Cd or main-group metals, DD-RSH-CAM's gap was always wider than the measured one, by 0.7 eV on average. So this gap may be too wide, and levels may lie nearer one edge or both than is given.", "The remaining notes are on the crystal's structure and ground state.", "A real form can lie above another if it is made at high pressure or temperature. DFT can also misrank two forms, as r²SCAN puts rutile above anatase, and hcp Co above bcc.", "The gap in r²SCAN is typically 20 to 30% too narrow, by our tests."], "caution": "Some of these results are doubtful; see the notes after them.", "structure": {"cell": {"a": 6.944, "b": 6.957, "c": 9.705, "alpha": 69.54, "beta": 83.24, "gamma": 75.49}, "sites": [["Sr", "2i", 0.0789, 0.4124, 0.3373], ["Sr", "2i", 0.2402, 0.251, 0.9976], ["Sr", "2i", 0.4127, 0.7704, 0.349], ["Si", "2i", 0.0445, 0.0179, 0.7044], ["Si", "2i", 0.2691, 0.7698, 0.9786], ["Si", "2i", 0.3849, 0.6636, 0.7071], ["O", "2i", 0.0318, 0.7413, 0.3943], ["O", "2i", 0.1335, 0.6034, 0.0554], ["O", "2i", 0.1363, 0.1009, 0.2611], ["O", "2i", 0.1373, 0.9937, 0.862], ["O", "2i", 0.2342, 0.8939, 0.622], ["O", "2i", 0.2731, 0.4756, 0.7377], ["O", "2i", 0.3822, 0.8371, 0.0824], ["O", "2i", 0.4254, 0.3718, 0.4004], ["O", "2i", 0.4403, 0.6866, 0.8612]], "relaxed_in": "r²SCAN", "starting_structure": "a calculated one from the Materials Project"}, "values": {"host_band_gap_eV": 8.56, "stable_charges": [1, -1], "transition_levels": [{"charges": "+1/-1", "above_valence_band_eV": 6.84, "below_conduction_band_eV": 1.71}]}, "ground_state": {"method": "r²SCAN", "program": "our DFT code", "energy_above_hull_meV_per_atom": 16, "magnetic_order": "none"}, "notes_on_the_results": {"notes": ["Charges from +1 to −1 were calculated, in a supercell of 90 atoms whose images lie 11.0 Å apart. There, at one mean-value k-point, away from Γ, VASP relaxed 14 defect structures with PBEsol, and then, with r²SCAN, the best at each charge that the defect held. A relaxation stops, often at its first step in the second functional, once it is predicted to gain under 4 meV more in the first or 8 meV in the second, and that gain is counted. One that runs out of steps may have up to 50 meV left. The size correction (after Kumagai and Oba) uses a static permittivity of 7.7 to 8.3 by axis. Of three sites it is on the one that is lowest at a charge of +1, by 0.12 and 0.13 eV in PBEsol. Its other charges were started only there, and on another site its levels may differ.", "As the Fermi level rises through the gap, the defect's charge goes from +1 to −1. (+1/−1) lies 6.84 eV above the valence-band top and 1.71 eV below the conduction-band bottom. It takes more than one electron at once (negative U), and there the charge 0 lies 1.22 eV higher.", "Counting from the valence-band top, the study from r²SCAN's energies, in HSE06's gap of 6.2 eV, has (+1/0) at 4.77 eV; (0/−1) at 4.80 eV. That puts (+1/0) 1.42 eV and (0/−1) 1.39 eV below HSE06's conduction-band bottom. That study's energy at a charge of 0 isn't plain r²SCAN's, whose self-interaction tends to spread a carrier. The trapped electron's energy is taken from its orbital, as calculated in the same structure without that carrier. Not all of that study's levels are settled.", "At a charge of +1, it has 4 O at 1.50 to 1.59 Å, where Si had 4 O at 1.60 to 1.69 Å. At a charge of −1, it has 3 O at 1.57 to 1.77 Å, where Si had 4 O at 1.60 to 1.69 Å (of which 1 O is now 2.86 Å away), and lies 0.3 Å off the site, and one O atom has moved 1.3 Å away from the defect's site.", "At a charge of −1, DD-RSH-CAM leaves a force of 0.9 eV/Å, net of any in the perfect cell, on an atom, so that state might gain up to some tenths of an eV by relaxing. With self-interaction taken out, the study in r²SCAN traps an electron 1.42 eV from the conduction-band bottom, at a charge of 0. Methods can differ by half an eV or more on such a carrier, even on one structure.", "The remaining notes are on the crystal's structure and ground state.", "The crystal lies 16 meV per atom above another structure of this formula, a measured one (COD 2006166) in space group C2/c."]}, "run_times": {"this_property": ["Our DFT code, r²SCAN DFPT permittivity and Born charges with their ground state (30 atoms, 24 k-points, further k-points of its own for the field's response): 28 s on 16 vCPUs (AMD EPYC).", "Our DFT code, RPA@r²SCAN dielectric matrix at one q-point with its ground state (30 atoms, 2 k-points, 1,773 empty bands, 150 eV screening cutoff): 1.7 min on 16 vCPUs (AMD EPYC).", "Our DFT code, DD-RSH-CAM single point (30 atoms, 18 k-points): 2.1 min on 16 vCPUs (AMD EPYC).", "Our DFT code, DD-RSH-CAM's screened stand-in single point with band energies (30 atoms, 18 k-points, bands at 3 k-points): 4.1 min on 16 vCPUs (AMD EPYC).", "Our DFT code, r²SCAN single point (30 atoms, 24 k-points): 8 s on 16 vCPUs (AMD EPYC).", "Our DFT code, HSE06 single point with band energies (30 atoms, 18 k-points, bands at 3 k-points): 2.3 min on 16 vCPUs (AMD EPYC).", "Our DFT code, r²SCAN single point with band energies (30 atoms, 60 k-points, bands at 4 k-points): 12 s on 16 vCPUs (AMD EPYC).", "Our DFT code, r²SCAN DFPT Γ-point phonons, permittivity and Born charges with their ground state (30 atoms, 24 k-points, further k-points of its own for the field's response): 94 s on 16 vCPUs (AMD EPYC).", "pydefect, finite-size charge corrections, 18 runs: 2 to 3 s each on 4 vCPUs (AMD EPYC), summing to 46 s.", "Its runs, timed or not, include those on the perfect crystal, and the semilocal search for the defect's structures."]}}